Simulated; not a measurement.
{"formula": "Ni5Pt2Cu2", "space_group": "C2/m", "property": "orbital make-up of the electronic states", "method": {"name": "r²SCAN, with Löwdin's projections of the states", "program": "our DFT code", "known_error": "In our tests on 61 crystals, our DFT code and VASP agreed within 0.05 eV on a centre and 1 point on a share nine times in ten, but another choice of orbitals often changes a share by 10 to 60% of itself, and typically moves a centre by 0.1 eV, or by 0.3 for an early metal's d and 0.7 for a metal's p."}, "notes": ["Our DFT code projects the states on free atoms' orbitals, made orthogonal by Löwdin's method, and our own script averages over energy, so counts and shares are approximate.", "A shell's centre is the mean energy of the middle 80% of its filled states, over all its element's atoms, and its marks are the means around their 10% and 90% points. Its count includes its share of the bonds, so a formally empty shell has one too.", "Energies are from the Fermi level, and states are counted down to −12 eV. A shell may have gaps between its marks, so its centre is a mean and needn't be a level. Weight in a distant band can pull a mark far out, and the centre too.", "Densities of states are of both spins, and are converged to about 5%, except beside narrow peaks and in dips. Those at the Fermi level are averaged over about 0.1 eV, so beside a steep edge they take in its tail.", "The rest of the states lies in shells that aren't named, such as most elements' outer s, or in no orbital, as between the atoms. Most metals' empty p shells aren't projected on, so their neighbours' counts and shares take in part of that weight.", "These states are calculated without spin–orbit coupling, which would split Pt 5d.", "The remaining notes are on the crystal's structure and ground state.", "r²SCAN can give a metal moments that are too large, or that the real one lacks, and can choose the wrong order."], "values": {"filled_shells": {"Ni 3d": {"electrons_per_atom": 8.8, "centre_eV": -2.11, "lower_mark_eV": -4.3, "upper_mark_eV": -0.6}, "Pt 5d": {"electrons_per_atom": 9.1, "centre_eV": -3.82, "lower_mark_eV": -5.8, "upper_mark_eV": -1.0}, "Cu 3d": {"electrons_per_atom": 9.7, "centre_eV": -2.88, "lower_mark_eV": -4.7, "upper_mark_eV": -1.4}}, "states_at_the_fermi_level_per_eV_per_atom": 0.95, "mean_states_per_eV_per_atom_in_ranges_from_the_fermi_level": {"−1.5 to 0 eV": 1.65, "−0.3 to 0 eV": 0.92, "0 to 0.3 eV": 1.07, "0 to 1.5 eV": 0.55}, "shares_at_the_fermi_level_percent": {"Ni 3d": 72, "Pt 5d": 14, "Cu 3d": 5, "the rest": 9}, "states_at_the_fermi_level_per_eV_per_atom_of_its_element": {"Ni 3d": 1.23, "Pt 5d": 0.58, "Cu 3d": 0.23}}, "structure": {"cell": {"a": 10.873, "b": 3.606, "c": 5.782, "beta": 108.76}, "sites": [["Ni", "2a", 0, 0, 0], ["Ni", "4i", 0.2233, 0, 0.3246], ["Ni", "4i", 0.3287, 0, 1.0002], ["Pt", "4i", 0.4414, 0, 0.6744], ["Cu", "4i", 0.1164, 0, 0.6749]], "relaxed_in": "r²SCAN", "starting_structure": "a calculated one from the Alexandria database"}, "ground_state": {"method": "r²SCAN", "program": "our DFT code", "energy_above_hull_meV_per_atom": 52, "magnetic_order": "ferromagnetic"}, "notes_on_the_results": {"notes": ["Within 1.5 eV of the Fermi level the density of states, per eV and atom and averaged over about 0.1 eV, is highest (2.50) at −1.20 eV. Within 1.5 eV of the Fermi level it is lowest (0.29) at the upper end of that range."]}, "run_times": {"this_property": ["Our DFT code, r²SCAN single point with density of states (9 atoms, 700 k-points, 4,332-point k-mesh for the density of states, spin-polarised): 2.3 min on 16 vCPUs (AMD EPYC)."]}}